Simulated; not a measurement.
{"material": "amorphous SiO₂/largely crystalline HfO₂ with an oxide layer of 50% Sm and 50% Sr", "family": "dipole layers between amorphous silica and largely crystalline hafnia", "design": {"dopant": "Sm", "codopant": "Sr", "share": 50}, "added_cations_1e14_per_cm2": {"Sm": 3.63, "Sr": 3.63}, "method": "Learned potentials made this structure. NEP89 quenched the two films, and PET-MAD relaxed them, and then, with every mass set to 25 u, melted the middle of the stack at 5000 K, held it at 3200 K for 4.5 ps, cooled it to 1400 K in 9 ps and then to 100 K, and relaxed it. r²SCAN in our DFT code at 500 eV (PAW, Γ point, dipole correction) then relaxed it for up to 12 steps, towards 0.12 eV/Å. Atoms tagged 0 stayed where the potentials put them, and those tagged 2 moved as one body. The undoped stacks' and crystalline oxides' values were calculated beforehand in our DFT code, with the same PAW files. A threshold shift is the vacuum step of a blank, which is the same stack with a layer of HfO₂, less this stack's. The learned potential is poor for open 4f shells, so it melted Y in place of Sm, and only the DFT relaxation tells the two apart. There Sm is trivalent, with its 4f electrons held in the core, so their levels are left out of the gap.", "check_against_measurements": "This method missed its check: for six elements, differences between mean shifts were 0.32 V off, where 0.25 was allowed and predicting no change gives 0.44. That supports a large change's direction, and not its size. The other quantities are unchecked. No measured shift was compared for Sm. Measured with Sr alone, in other stacks: the most negative of five caps of unknown dose (Kirsch et al., Applied Physics Letters, 2008), whose shifts were 0.25 to 0.6 V in size (Sivasubramani et al., VLSI Symposium 2007).", "limits": "There is no silicon channel, gate metal or fixed charge, and the layer was put at the interface by hand. The potentials have no explicit long-range electrostatics. PET-MAD's energies favour large dipoles more than r²SCAN's do, so it probably exaggerates differences between layers. The slab's free faces can set its gap. The melt's height is fixed by an assumed volume for each oxide, which the added thickness mostly repeats.", "note": "This is one small glass. Its step scatters from glass to glass by 0.6 to 1.2 V, depending on the layer, so only the mean of many is a prediction. A state's shares are as our DFT code divides it among the atoms, and another division would give other shares.", "caution": "Some of these results are doubtful; see the notes after them.", "zero_of_the_shifts": "The blank only adds HfO₂ to HfO₂, which should shift nothing, yet its vacuum step lies 0.26 ± 0.05 V from that of the stack with no layer, for an unknown cause. So the zero of these shifts is unsure by about that much, and those from the blank were mostly more negative than the measured ones.", "threshold_shift_of_all_cells_V": {"mean": -0.923, "standard_error": 0.067, "cells": 128, "mean_from_the_stack_with_no_layer": -0.659}, "r2SCAN": {"vacuum_step_hafnia_less_silica_eV": 0.139, "slab_gap_eV": 3.639, "highest_filled_state_shares": {"O": 0.95, "Si": 0.0, "Hf": 0.04, "Sr": 0.0, "Sm": 0.0}, "lowest_empty_state_shares": {"O": 0.55, "Si": 0.04, "Hf": 0.11, "Sr": 0.29, "Sm": 0.02}, "threshold_shift_V": -1.284, "largest_force_left_eV_per_angstrom": 0.057, "dopants": {"Sm": {"effective_coordination_number": 5.36, "oxygen_bond_angstrom": 2.341, "share_of_its_oxygens_on_Si": 0.52, "share_of_its_oxygens_on_Hf": 0.52}, "Sr": {"effective_coordination_number": 5.04, "oxygen_bond_angstrom": 2.493, "share_of_its_oxygens_on_Si": 0.22, "share_of_its_oxygens_on_Hf": 0.83}}, "Si_O_Si_bridges": 44, "oxygens_on_one_Si": 8, "O_O_bonds": 0}, "structure_from_the_learned_potentials": {"cell_angstrom": [10.5, 10.5, 29.0], "elements": "O O O O O O O O O Si O O Si Si O Si Si Si O O O O O O O Si O O O O O Si O O O O O O O O O O Si Si Si O Si O O O Si O O O Si Si O O Si Si Si O Si O Si Si O O Si O Si Si O Hf O O Hf Hf Hf O O Hf Hf O O O O Hf O O O O Hf Hf Hf Hf Hf O O O O Hf Hf O O O Hf O Hf O O O Hf Hf O O Hf O O Hf O Hf O O O Hf Hf O O O O O O Hf O O O O O O O O O O O O Sr O O O O Sr O Sm Sm O O Sr Sm O Sr Sm", "tags": "011011101101010001010010001001110010000111001101111111010001000001001111211122121221111211221111112221122222122211212222221212211111221222121111111111111111111111", "positions_angstrom": [[2.528, 2.356, 7.725], [2.264, 7.748, 11.185], [8.239, 9.161, 10.518], [9.384, 2.866, 5.452], [1.406, 2.045, 9.973], [7.327, 2.349, 10.057], [1.374, 7.119, 15.82], [5.701, 1.542, 8.11], [4.76, 2.056, 10.566], [1.713, 8.272, 9.755], [9.777, 0.232, 5.722], [8.531, 6.9, 11.928], [1.121, 2.605, 8.499], [8.212, 8.485, 11.992], [4.651, 5.591, 5.182], [5.046, 5.304, 8.337], [5.757, 1.38, 6.498], [9.628, 9.456, 9.737], [10.267, 6.33, 7.538], [9.035, 9.308, 13.097], [6.161, 8.542, 7.84], [0.676, 4.146, 8.342], [4.218, 8.119, 12.797], [8.3, 8.687, 6.17], [2.06, 7.514, 8.323], [2.782, 2.344, 6.106], [4.809, 0.097, 12.199], [6.246, 7.569, 5.397], [6.214, 5.723, 7.305], [3.73, 4.884, 16.06], [2.096, 9.881, 9.698], [8.078, 5.855, 10.734], [2.756, 3.814, 5.418], [6.211, 10.37, 6.023], [6.539, 2.255, 12.531], [10.495, 1.789, 7.658], [9.468, 9.701, 8.176], [2.093, 6.323, 6.013], [4.251, 1.66, 5.884], [5.39, 8.782, 10.374], [10.277, 0.178, 10.596], [7.12, 6.788, 9.803], [6.706, 8.83, 6.343], [8.045, 3.649, 6.039], [5.201, 9.067, 11.943], [1.754, 0.602, 12.17], [3.29, 5.213, 6.001], [7.244, 8.311, 15.706], [9.117, 2.49, 12.12], [4.701, 6.651, 9.16], [1.408, 0.56, 10.622], [5.563, 4.048, 9.17], [0.089, 8.168, 9.921], [6.694, 8.79, 12.626], [1.117, 7.121, 7.052], [5.015, 1.734, 12.134], [1.428, 1.684, 5.458], [7.371, 4.934, 5.21], [9.78, 4.975, 8.304], [7.712, 2.922, 11.55], [6.162, 5.963, 5.7], [6.855, 2.518, 6.062], [9.676, 9.382, 6.606], [8.59, 4.231, 7.479], [10.389, 1.69, 6.026], [5.905, 7.738, 9.241], [3.717, 4.89, 7.531], [0.492, 8.458, 6.36], [2.613, 7.676, 12.79], [9.282, 5.32, 9.802], [5.83, 2.476, 9.416], [1.655, 8.67, 15.541], [3.592, 9.09, 23.818], [1.794, 6.606, 19.662], [5.152, 0.448, 18.017], [3.551, 0.175, 20.097], [1.843, 2.689, 23.387], [1.844, 7.938, 23.385], [0.036, 4.256, 18.214], [7.095, 6.649, 23.754], [0.032, 2.781, 19.806], [3.592, 5.274, 22.287], [5.343, 7.937, 23.386], [3.088, 9.305, 16.078], [0.114, 0.23, 20.2], [3.546, 2.084, 16.086], [7.143, 7.936, 19.838], [0.097, 0.025, 22.286], [1.859, 5.243, 18.161], [1.413, 2.751, 17.677], [0.091, 3.84, 23.811], [5.342, 9.405, 21.998], [1.728, 1.67, 19.657], [5.363, 1.633, 19.609], [5.51, 6.782, 19.628], [7.364, 9.842, 14.534], [7.162, 4.237, 18.492], [9.202, 8.128, 18.047], [0.094, 6.65, 23.754], [3.595, 1.4, 23.76], [1.844, 4.154, 21.996], [3.427, 3.474, 17.476], [3.516, 9.771, 18.194], [8.846, 9.408, 21.994], [1.846, 1.427, 21.806], [8.847, 6.679, 21.8], [8.843, 2.687, 23.38], [0.094, 9.092, 23.811], [8.8, 1.597, 19.658], [7.09, 3.838, 23.807], [5.34, 1.426, 21.8], [7.094, 1.398, 23.751], [8.87, 6.914, 19.691], [0.21, 9.344, 18.638], [5.343, 6.676, 21.802], [8.759, 2.924, 17.9], [5.342, 2.688, 23.381], [8.843, 4.157, 21.992], [8.849, 1.429, 21.798], [0.093, 5.273, 22.285], [1.846, 6.676, 21.802], [7.094, 0.022, 22.285], [0.105, 7.962, 20.109], [3.593, 3.841, 23.813], [0.067, 5.445, 20.067], [7.092, 5.274, 22.285], [3.593, 0.023, 22.291], [8.8, 5.525, 18.131], [1.684, 0.318, 18.13], [3.508, 2.699, 19.448], [3.654, 5.917, 20.138], [4.778, 8.2, 18.35], [1.846, 9.402, 21.994], [8.845, 7.94, 23.382], [7.087, 0.349, 20.102], [3.593, 6.649, 23.757], [0.094, 1.399, 23.757], [5.341, 4.155, 21.991], [2.059, 8.275, 18.553], [7.094, 9.09, 23.811], [7.07, 2.8, 19.896], [9.228, 0.323, 18.106], [7.112, 5.413, 20.176], [5.669, 0.187, 14.793], [7.464, 4.561, 11.496], [8.65, 0.811, 14.981], [5.812, 2.462, 15.327], [0.998, 1.472, 14.638], [5.941, 5.804, 17.912], [10.46, 4.586, 16.15], [0.399, 9.497, 16.154], [9.326, 6.881, 16.08], [5.533, 3.131, 17.807], [10.365, 1.351, 16.471], [3.036, 0.752, 14.391], [4.096, 2.323, 13.283], [1.912, 8.808, 13.846], [4.847, 7.082, 16.156], [10.137, 0.863, 13.084], [2.392, 6.225, 13.366], [7.111, 9.465, 18.039], [1.806, 5.125, 15.153]]}, "structure_after_r2SCAN": {"cell_angstrom": [10.5, 10.5, 29.0], "elements": "O O O O O O O O O Si O O Si Si O Si Si Si O O O O O O O Si O O O O O Si O O O O O O O O O O Si Si Si O Si O O O Si O O O Si Si O O Si Si Si O Si O Si Si O O Si O Si Si O Hf O O Hf Hf Hf O O Hf Hf O O O O Hf O O O O Hf Hf Hf Hf Hf O O O O Hf Hf O O O Hf O Hf O O O Hf Hf O O Hf O O Hf O Hf O O O Hf Hf O O O O O O Hf O O O O O O O O O O O O Sr O O O O Sr O Sm Sm O O Sr Sm O Sr Sm", "tags": "011011101101010001010010001001110010000111001101111111010001000001001111211122121221111211221111112221122222122211212222221212211111221222121111111111111111111111", "positions_angstrom": [[2.528, 2.356, 7.725], [2.344, 7.7, 11.108], [8.263, 9.159, 10.496], [9.384, 2.866, 5.452], [1.426, 2.043, 9.964], [7.357, 2.373, 10.014], [1.462, 6.834, 15.645], [5.701, 1.542, 8.11], [4.79, 2.054, 10.562], [1.737, 8.27, 9.742], [9.777, 0.232, 5.722], [8.555, 6.875, 11.892], [1.121, 2.605, 8.499], [8.248, 8.46, 11.96], [4.651, 5.591, 5.182], [5.046, 5.304, 8.337], [5.757, 1.38, 6.498], [9.655, 9.457, 9.734], [10.267, 6.33, 7.538], [9.086, 9.248, 13.061], [6.161, 8.542, 7.84], [0.676, 4.146, 8.342], [4.284, 8.057, 12.729], [8.3, 8.687, 6.17], [2.06, 7.514, 8.323], [2.782, 2.344, 6.106], [4.84, 0.079, 12.171], [6.246, 7.569, 5.397], [6.214, 5.723, 7.305], [3.894, 4.691, 15.985], [2.107, 9.874, 9.626], [8.065, 5.847, 10.711], [2.756, 3.814, 5.418], [6.211, 10.37, 6.023], [6.602, 2.206, 12.481], [10.495, 1.789, 7.658], [9.468, 9.701, 8.176], [2.093, 6.323, 6.013], [4.251, 1.66, 5.884], [5.414, 8.806, 10.34], [10.314, 0.192, 10.555], [7.132, 6.794, 9.773], [6.706, 8.83, 6.343], [8.045, 3.649, 6.039], [5.241, 9.053, 11.918], [1.846, 0.527, 12.11], [3.29, 5.213, 6.001], [7.354, 8.142, 15.622], [9.165, 2.62, 12.061], [4.706, 6.65, 9.157], [1.456, 0.542, 10.584], [5.561, 4.046, 9.157], [0.115, 8.173, 9.931], [6.731, 8.758, 12.579], [1.117, 7.121, 7.052], [5.061, 1.717, 12.125], [1.428, 1.684, 5.458], [7.371, 4.934, 5.21], [9.78, 4.975, 8.304], [7.729, 2.948, 11.512], [6.162, 5.963, 5.7], [6.855, 2.518, 6.062], [9.676, 9.382, 6.606], [8.59, 4.231, 7.479], [10.389, 1.69, 6.026], [5.908, 7.738, 9.236], [3.717, 4.89, 7.531], [0.492, 8.458, 6.36], [2.706, 7.535, 12.701], [9.275, 5.299, 9.795], [5.847, 2.48, 9.412], [1.765, 8.396, 15.436], [3.76, 8.843, 23.723], [1.967, 6.392, 19.583], [5.309, 0.233, 17.902], [3.71, -0.071, 19.987], [2.01, 2.442, 23.293], [2.011, 7.691, 23.29], [0.201, 4.039, 18.183], [7.262, 6.402, 23.659], [0.169, 2.545, 19.743], [3.76, 5.027, 22.192], [5.511, 7.69, 23.291], [3.222, 8.989, 15.978], [0.296, -0.012, 20.106], [3.634, 1.951, 16.074], [7.316, 7.698, 19.761], [0.264, -0.223, 22.192], [2.04, 5.012, 18.091], [1.596, 2.549, 17.694], [0.258, 3.592, 23.716], [5.509, 9.157, 21.903], [1.88, 1.429, 19.584], [5.513, 1.404, 19.52], [5.68, 6.55, 19.541], [7.433, 9.711, 14.511], [7.324, 4.01, 18.42], [9.375, 7.879, 17.941], [0.261, 6.403, 23.659], [3.762, 1.152, 23.665], [2.011, 3.906, 21.901], [3.549, 3.347, 17.489], [3.672, 9.55, 18.1], [9.013, 9.161, 21.899], [2.013, 1.18, 21.711], [9.014, 6.432, 21.705], [9.01, 2.44, 23.286], [0.262, 8.844, 23.717], [8.938, 1.354, 19.593], [7.258, 3.591, 23.712], [5.507, 1.178, 21.705], [7.262, 1.151, 23.656], [9.038, 6.686, 19.606], [0.371, 9.111, 18.54], [5.51, 6.429, 21.707], [8.923, 2.692, 17.834], [5.509, 2.441, 23.286], [9.01, 3.909, 21.898], [9.016, 1.181, 21.703], [0.26, 5.026, 22.191], [2.013, 6.428, 21.708], [7.261, -0.225, 22.19], [0.268, 7.738, 20.017], [3.761, 3.594, 23.718], [0.238, 5.225, 19.974], [7.26, 5.026, 22.191], [3.761, -0.224, 22.196], [8.965, 5.289, 18.049], [1.841, 0.094, 18.019], [3.664, 2.471, 19.416], [3.827, 5.685, 20.024], [4.94, 7.983, 18.287], [2.014, 9.155, 21.899], [9.012, 7.693, 23.287], [7.233, 0.112, 20.01], [3.76, 6.401, 23.663], [0.261, 1.152, 23.662], [5.508, 3.908, 21.896], [2.227, 8.045, 18.464], [7.261, 8.842, 23.716], [7.225, 2.566, 19.812], [9.353, 0.066, 18.059], [7.27, 5.177, 20.081], [5.727, 0.044, 14.718], [7.403, 4.575, 11.46], [8.672, 0.724, 14.937], [5.898, 2.309, 15.358], [1.102, 1.547, 14.539], [6.124, 5.592, 17.805], [10.606, 4.274, 16.094], [0.556, 9.292, 16.032], [9.459, 6.625, 15.993], [5.652, 2.934, 17.784], [10.478, 1.258, 16.453], [3.134, 0.563, 14.355], [4.161, 2.304, 13.283], [1.967, 8.613, 13.746], [4.968, 6.876, 16.091], [10.15, 0.893, 13.05], [2.557, 6.046, 13.184], [7.262, 9.219, 17.984], [1.963, 4.725, 14.923]]}, "notes_on_the_results": {"known_limit": "Where our DFT code holds a lanthanide's 4f shell in the core, it uses pslibrary's PAW files with an added f projector. That projector was set by agreement with VASP, so a repeat in VASP isn't wholly independent. "}, "run_times": ["melt and quench of 2 cells with the learned potential PET-MAD, 64 runs (162 atoms): 2,085 to 5,682 s each on 4 vCPUs (AMD EPYC, Intel Xeon).", "r²SCAN relaxation in our DFT code, 128 runs (162 atoms): 158 to 825 s each on 16 vCPUs (AMD EPYC, Intel Xeon).", "HSE06 single point in our DFT code, 4 runs (162 atoms): 717 to 1,024 s each on 16 vCPUs (Intel Xeon)."]}